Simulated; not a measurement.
{"formula": "InCr4S8", "space_group": "F-43m", "property": "magnetic moments under pressure", "method": {"name": "r²SCAN, from cells of slightly less and more volume with the shape and atoms relaxed, at 0 K", "program": "dft", "known_error": "In our tests of r²SCAN on three strongly magnetic metals, the net moment's fall with pressure was within 12% of the measured one in two of them, but three times too small in YFe₂, and in 29 crystals whose d ln m/d ln V was 1 or more, another meta-GGA found no magnetic order in half, and typically differed by a factor of two in the rest."}, "notes": ["The remaining notes are on the crystal's structure and ground state.", "Without a U, r²SCAN can turn an insulating sulfide or selenide with moments into a metal, as r²SCAN did GaV₄S₈ in our tests, though most such metals had no gap in HSE06 either.", "r²SCAN can give a metal moments that are too large, or that the real one lacks, and can choose the wrong order."], "caution": "Some of these results are doubtful; see the notes after them.", "values": {"log_moment_slope_with_log_volume": 0.52, "hydrostatic_bulk_modulus_GPa": 66.2}, "structure": {"cell": {"a": 10.071}, "sites": [["In", "4a", 0, 0, 0], ["Cr", "16e", 0.3827, 0.3827, 0.3827], ["S", "16e", 0.1397, 0.1397, 0.1397], ["S", "16e", 0.6165, 0.6165, 0.6165]], "relaxed_in": "r²SCAN", "starting_structure": "a calculated one, made by putting other elements into a structure from the Materials Project or the Crystallography Open Database and relaxing it with the learned potential PET-OMat"}, "ground_state": {"method": "r²SCAN", "program": "dft", "energy_above_hull_meV_per_atom": 20, "magnetic_order": "ferromagnetic"}, "notes_on_the_results": {"notes": ["With 2% less and more volume (steps of 0.02 in ln V), and the shape and atoms relaxed, in the same magnetic order, the pressure changes by +1.39 and −1.26 GPa, which is a bulk modulus of 66.2 GPa.", "The integral of the spin density's size, which is 1.04 μB per atom, changes by −1.02% when squeezed and by +1.06% when stretched, so d ln m/d ln V is 0.52. The net moment doesn't change.", "Its elastic constants didn't settle whether the structure is mechanically stable, and these results are for it with its symmetry kept.", "The remaining notes are on the crystal's structure and ground state.", "The ground state's Fermi level lies less than 0.1 eV below a gap of about 0.8 eV, with 1 hole between them for every 13 atoms."]}, "run_times": {"this_property": ["r²SCAN relaxation in a fixed cell, 3 runs (13 atoms, 7×7×7 k-mesh, spin-polarised): from 18 s (1 step) to 28 s (5 steps) on 16 vCPUs, summing to 68 s."]}}